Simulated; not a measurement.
{"formula": "Ca2TiPd3As4", "space_group": "P-4m2", "property": "magnetic ordering temperature, exchange couplings and magnons", "method": {"name": "r²SCAN linear response, with a classical Monte Carlo", "program": "The DFT code and UppASD 6.0.2"}, "notes": ["The spins are turned slightly, with all the electrons free to relax, and the energy is mapped on E = −Σ J e·e over pairs of unit vectors, so a positive J favours parallel spins.", "The model leaves out anisotropy, which can hold a collinear order against a small gain.", "The Curie–Weiss temperature is much rougher than an ordering temperature, and can have the wrong sign where couplings compete.", "A coupling's neighbours are the number of such pairs that an atom of its first site has, on average."], "caution": "Some of these results are doubtful; see the notes after them.", "structure": {"cell": {"a": 4.225, "c": 10.805}, "sites": [["Ca", "2g", 0, 0.5, 0.2639], ["Ti", "1a", 0, 0, 0], ["Pd", "1b", 0.5, 0.5, 0], ["Pd", "2g", 0, 0.5, 0.635], ["As", "1c", 0.5, 0.5, 0.5], ["As", "1d", 0, 0, 0.5], ["As", "2g", 0, 0.5, 0.8649]], "relaxed_in": "r²SCAN", "starting_structure": "a calculated one from the Alexandria database"}, "values": {"curie_temperature_K": null, "mean_field_temperature_K": null, "curie_weiss_temperature_K": 39, "model_keeps_the_order": false, "magnon_bandwidth_meV": null, "mean_spins_with_what_they_induce_μB": {"Ti": 0.21}, "chief_couplings": [{"pair": "Ti–Ti", "distance_Å": 4.23, "neighbours": 4, "J_meV": 0.82}, {"pair": "Ti–Ti", "distance_Å": 5.98, "neighbours": 4, "J_meV": 1.22}, {"pair": "Ti–Ti", "distance_Å": 8.45, "neighbours": 4, "J_meV": -0.04}, {"pair": "Ti–Ti", "distance_Å": 9.45, "neighbours": 8, "J_meV": 0.21}, {"pair": "Ti–Ti", "distance_Å": 11.95, "neighbours": 4, "J_meV": 0.17}, {"pair": "Ti–Ti", "distance_Å": 12.35, "neighbours": 8, "J_meV": -0.03}]}, "ground_state": {"method": "r²SCAN", "program": "dft", "energy_above_hull_meV_per_atom": 70, "magnetic_order": "ferromagnetic", "kind_of_order_is_decided_in_this_method": false}, "notes_on_the_results": {"notes": ["No d or f shell in it has a moment of over 0.25 μB, so the model takes the atoms with the largest moments for its spins. Such moments needn't act as rigid spins, so its temperatures may be far off.", "In this calculation it is a metal.", "All of one atom's couplings add up to: Ti +9.99 meV. The model fades them out between 12 and 24 Å, and each sum is of the faded ones, though the chief couplings are given whole.", "Cooled in UppASD, the model ends in another collinear order, 0.34 meV per spin below this order. That gain is 6.5% of the cooled state's energy. In that state the Ti–Ti pairs at 11.60 Å that are parallel in this order have a mean cosine of −1.00, and the Ti–Ti pairs at 12.35 Å that are parallel in this order have a mean cosine of −1.00.", "In a classical Monte Carlo (UppASD) the cooled state orders at 32 K, against 41 K in mean field. Since that state isn't the collinear order that was calculated, neither of its temperatures is given as a value. Moments this small change their size as they turn, which the model leaves out, so the temperatures may be wrong by a factor of two or more.", "The response is on a k-mesh of 432 points, with a smearing of 0.1 eV.", "A metal's distant couplings converge slowly. In our test on 142 metals of up to 16 atoms, by the force theorem, a k-mesh 1.5 times as fine, with the couplings faded out by 36 Å, changed the mean-field temperature by a median 1%. It changed those stiffnesses and magnon speeds that we would give as values by a median 3%, and one in ten by over 14%, and it reversed the order's stability against small turns in 9 of the metals.", "The remaining notes are on the crystal's structure and ground state.", "The magnetic order is undecided, since the lowest states are too close to rank with confidence. DFT often gives a metal weak moments that the real one lacks, so this one's may not be real."]}, "run_times": {"this_property": ["r²SCAN single point (10 atoms, 100 k-points, spin-polarised, light settings): 19 s on 4 vCPUs (AMD EPYC).", "r²SCAN single point with exchange couplings (10 atoms, 432 k-points, spin-polarised): 7.9 min on 8 vCPUs (Intel Xeon).", "UppASD, classical Heisenberg Monte Carlo temperature scan with the model's ground state (1 spin and 152 couplings per cell, supercells of some thousands of spins): 3.2 min on 2 vCPUs (AMD EPYC).", "Together these used 71 vCPU-minutes."]}}